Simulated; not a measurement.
{"material": "amorphous Al₄₆La₃₈Hf₁₆ oxide", "nominal_atomic_percent": {"Al": 17.83, "Hf": 6.2, "La": 14.73, "O": 61.24}, "how_its_cells_were_made": "The learned potential PET-MAD-S 1.6 cooled 6 melts of about 98 atoms (starting temperature 3500 to 4300 K) at 78 to 95 K/ps, with its pressure corrected to DFT's, to 45% of their starting temperature, and then to 300 K in a few ps. VASP, in r²SCAN+rVV10 without spin, then relaxed each glass's atoms and volume at 0 K. Springs kept the hot anions from pairing. So fast a quench leaves more disorder than a real glass has, and the composition may really crystallise or unmix.", "cells": 6, "density": {"method": "The volume that VASP's r²SCAN+rVV10 gave after the learned potential's quench.", "known_error": "It was 4% from the measured density (root mean square) in 45 oxide glasses and dense films.", "g_per_cm3": 5.59}, "thermal_conductivity": {"method": "Calculated by the harmonic theory of Allen and Feldman, in r²SCAN+rVV10 without spin, by our plane-wave PAW DFT code. That relaxed each cell's atoms again at its volume, to 0.003 eV/Å, and found its force constants by perturbation theory, at 500 eV and Γ. They were interpolated to 4×4×4 wavevectors, with the long-ranged forces of the Born charges. A mode's diffusivity sums its couplings to the others by the heat flux, and we gave that sum's delta function a Gaussian's standard deviation of 1.1 to 1.2 meV, which is four spacings of the lower half of the modes. The modes have Bose–Einstein statistics, and the structure is frozen at every temperature. Anharmonicity, the long free paths of sound waves, any electrons' heat and a film's interfaces are left out.", "known_error": "It usually reads low, and it failed its check on films. For about 55 bulk oxide glasses at room temperature, it gave a median 0.8 of the measured value, and 0.65 to 1.1 for eight in ten. About a quarter of those were measured as diffusivities, which we multiplied by our own heat capacities. For 19 oxide and nitride films the median was 0.8 too, but that range was 0.5 to 1.6, and it predicted the changes between one laboratory's films no better than assuming none. In–Zn and In–Ga–Zn oxides read 0.45 to 0.75, and no oxide of Hf or Zr could be checked. Other temperatures are nearly unchecked, and the cold values can be much lower still, as Si₃N₄'s was at 100 K.", "numerical_tests": "In tests on three to fourteen oxide cells each, other k-points, a higher cutoff or HSE06 moved the value at 300 K by under 2%. Twice the atoms moved Al₂O₃'s by 2%, and SiO₂'s by −1 ± 8%. VASP's force constants, with our own sum, agreed within 3% in two cells.", "cautions": ["Some of these results are doubtful; see the notes after them."], "at_300_k_w_per_m_k": 0.761, "its_standard_error_over_the_cells": 0.01, "by_cell_at_300_k_w_per_m_k": {"1": 0.754, "2": 0.75, "3": 0.78, "4": 0.735, "5": 0.799, "6": 0.751}, "thermal_diffusivity_at_300_k_mm2_per_s": 0.34, "by_temperature_w_per_m_k": {"100 K": 0.369, "150 K": 0.518, "200 K": 0.627, "250 K": 0.705, "300 K": 0.761, "400 K": 0.832, "500 K": 0.871, "600 K": 0.895}, "notes_on_the_results": {"cautions": ["In cell 5, some interpolated modes away from Γ are imaginary, and are left out."]}}, "minimum_thermal_conductivity": {"method": "Cahill and Pohl's formula, for comparison, with the speeds of sound from Voigt's averages of VASP's r²SCAN+rVV10 elastic constants. For those a learned potential proposed how the ions follow a strain.", "known_error": "For about 75 oxides and nitrides, the value at 300 K was a median 1.0 times the measured one, and 0.7 to 1.6 for eight in ten. Such cells' Young's moduli average about a fifth under the measured ones, so the speeds are probably a tenth low.", "longitudinal_and_transverse_speeds_km_per_s": [5.18, 2.63], "at_300_k_w_per_m_k": 0.91, "at_high_temperature_w_per_m_k": 1.0}, "thermodynamics": {"method": "Our harmonic sums over the same r²SCAN+rVV10 modes of our DFT code, at constant volume.", "known_error": "They weren't checked against measurements. They leave out anharmonicity, expansion, the glass transition and the configurational entropy.", "heat_capacity_j_per_g_k": {"100 K": 0.168, "150 K": 0.25, "200 K": 0.314, "250 K": 0.363, "300 K": 0.4, "400 K": 0.449, "500 K": 0.477, "600 K": 0.495}, "vibrational_entropy_at_300_k_j_per_k_and_mole_of_atoms": 19.7, "zero_point_energy_mev_per_atom": 71.2}, "vibrations": {"method": "Our sums over the same harmonic r²SCAN+rVV10 modes and Allen–Feldman diffusivities of our DFT code, with the cells pooled. A participation ratio is 1 where all atoms share a mode's energy equally.", "known_error": "They weren't checked against measurements. In four cells of various glasses, VASP's wavenumbers agreed within about 5 cm⁻¹ (root mean square). So small a cell describes the lowest band poorly, and overstates a localised mode's participation ratio.", "columns": ["per cent of the modes", "their mean diffusivity in mm²/s", "per cent of the conductivity at 300 K", "their mean participation ratio at Γ", "per cent of the infrared intensity at Γ, by the Born charges of every cell"], "by_wavenumber_per_cm": {"0 to 50": [1.9, 0.784, 5.9, 0.13, 0.3], "50 to 100": [8.2, 0.462, 14.9, 0.19, 1.3], "100 to 150": [9.2, 0.363, 12.8, 0.25, 3.1], "150 to 200": [8.5, 0.315, 10.0, 0.38, 5.6], "200 to 250": [7.9, 0.311, 8.9, 0.42, 7.6], "250 to 300": [7.9, 0.329, 8.9, 0.41, 7.4], "300 to 350": [7.5, 0.342, 8.4, 0.39, 8.0], "350 to 400": [6.9, 0.338, 7.2, 0.4, 8.6], "400 to 450": [6.5, 0.355, 6.5, 0.38, 7.8], "450 to 500": [5.7, 0.33, 5.0, 0.35, 7.1], "500 to 550": [4.9, 0.308, 3.6, 0.32, 5.6], "550 to 600": [3.9, 0.246, 2.1, 0.26, 5.2], "600 to 650": [3.7, 0.199, 1.5, 0.23, 5.0], "650 to 700": [3.5, 0.182, 1.1, 0.19, 5.7], "700 to 750": [4.0, 0.163, 1.0, 0.17, 7.0], "750 to 800": [3.9, 0.194, 1.1, 0.17, 6.2], "800 to 850": [2.9, 0.208, 0.8, 0.13, 4.4], "850 to 900": [1.8, 0.132, 0.3, 0.08, 2.5], "900 to 950": [1.0, 0.093, 0.1, 0.05, 1.4], "950 to 1000": [0.2, 0.061, 0.0, 0.02, 0.3]}}, "dielectric_response": {"method": "Perturbation theory in r²SCAN+rVV10 by our DFT code, on a shifted 2×2×2 mesh, with the ions' part from the harmonic modes at Γ. One soft mode can dominate that part in a cell, so these are medians over every cell.", "known_error": "These weren't themselves checked against measurements. In 356 oxide cells both constants were a median 2% above those of a method in VASP, whose static constant erred by about 25% against measured oxides. That one was 1.6 to 1.8 times too high for five of nine films with much La or Zr, and only 0.4 to 0.6 of the four highest measured constants, those of Nb₂O₅, SrTa₂O₆, LaLuO₃ and a bismuth borate.", "electronic_dielectric_constant": 3.62, "static_dielectric_constant": 17.1, "mean_born_charges_e": {"Al": 2.74, "Hf": 4.6, "La": 4.04, "O": -2.23}}, "run_times": ["r²SCAN+rVV10 relaxation, perturbation theory with a field and Allen–Feldman sums in our DFT code, 6 runs (98 atoms): 490 to 556 s each on 16 vCPUs (AMD EPYC)."]}